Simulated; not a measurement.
{"formula": "GaBO3", "space_group": "R-3c", "property": "relaxed structure and ground state", "method": {"name": "revPBE+D3", "program": "dft", "in_general": "The crystal is relaxed with density functional theory in a plane-wave PAW code, using revPBE+D3, with spin. That is revPBE, a GGA functional, with the D3(BJ) correction for dispersion forces. DFT starts from a learned potential's guess (PET-MAD or PET-OMat) where that lies near the starting structure, and from the starting structure too where the guess goes far. A few collinear magnetic orders are tried wherever a moment survives, and the relaxation keeps the starting symmetry unless such an order lowers it. All this is at 0 K, for perfectly ordered crystals, without zero-point energy, spin–orbit coupling or a Hubbard U."}, "structure": {"cell": {"a": 4.621, "c": 14.308}, "sites": [["Ga", "6b", 0, 0, 0], ["B", "6a", 0, 0, 0.25], ["O", "18e", 0.2998, 0, 0.25]], "relaxed_in": "revPBE+D3", "starting_structure": "a measured one from the Crystallography Open Database", "before_relaxation": {"space_group": "R-3c", "cell": {"a": 4.566, "c": 14.176}, "sites": [["Ga", "6b", 0, 0, 0], ["B", "6a", 0, 0, 0.25], ["O", "18e", 0.302, 0, 0.25]]}}, "values": {"volume_Å3_per_atom": 8.82, "density_g_per_cm3": 4.84, "formation_energy_eV_per_atom": -2.075, "band_gap_eV": 3.99, "least_direct_gap_eV": 3.99, "magnetic_order": "none"}, "measured": ["Measured at 100 K: a = 4.566 Å and c = 14.176 Å (Wang et al., Crystals, 2015; COD 1520321). The relaxed volume is 3.4% larger. In the measured cell, the relaxed fractional coordinates put every atom within 0.01 Å of its measured place."], "notes_on_the_results": {"notes": ["Relaxed GaBO₃: space group R-3c, 10 atoms in the primitive cell, 8.82 Å³ per atom, 4.84 g/cm³", "Neighbours: Ga has 6 O at 2.01 Å [GaO₆ octahedron]. B has 3 O at 1.39 Å. O has 1 B at 1.39 Å and 2 Ga at 2.01 Å. The shortest Ga–Ga distance is 3.58 Å.", "Formation energy: −2.075 eV per atom, from α-Ga (space group Cmce), α-rhombohedral B (space group R-3m) and O₂ molecules.", "Magnetism: no moments survive from a start with parallel spins.", "Band gap (revPBE+D3): 3.99 eV, direct, at Γ."]}, "run_times": {"this_calculation": ["revPBE+D3 single point, 2 runs (10 atoms): 7 s (100 k-points, spin-polarised) and 9 s (448 k-points) on 4 vCPUs (Intel Xeon).", "revPBE+D3 relaxation (10 atoms, 100 k-points, 7 steps): 9 s on 4 vCPUs (Intel Xeon).", "revPBE+D3 single point with band energies, 2 runs (10 atoms, 100 k-points): 7 s (bands at 14 k-points) and 9 s (bands at 90 k-points) on 4 vCPUs (Intel Xeon).", "s-dftd3, D3 dispersion energies at several volumes (10 atoms): 1 s on 4 vCPUs (AMD EPYC).", "Together these used 2.8 vCPU-minutes."]}}